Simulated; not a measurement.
{"subject": "GaAs with Cd on 3.7% of the Ga sites (8.1×10²⁰ cm⁻³)", "series": ["Dopants on 3.7% of the Ga sites of GaAs (8.1×10²⁰ cm⁻³)", "Cd on Ga in GaAs"], "host": {"name": "GaAs", "space_group": "F-43m", "conventional_vectors_ang": {"a": [5.668, 0.0, 0.0], "b": [0.0, 5.668, 0.0], "c": [0.0, 0.0, 5.668]}, "about": "Its lattice was relaxed beforehand in our DFT code, with r²SCAN.", "conduction_edge_at": "Γ", "valence_edge_at": "Γ"}, "cell": {"about": "One neutral dopant in a periodic cell with the undoped lattice, so the dopants form an ordered array, all of them substitutional, with no pairs, clusters or compensating defects. It doesn't show whether so much can be dissolved, or how much of it would be active in a real sample. In particular, one neutral dopant can't form a negative DX centre by taking another's electron.", "formula": "Ga26As27Cd", "nearest_dopants_apart_ang": 12.0, "vectors_ang": [[0.0, 8.502, 8.502], [8.502, 0.0, 8.502], [8.502, 8.502, 0.0]]}, "structure": {"method": "r²SCAN in VASP 6.6.1 (our patched build), on a k-mesh of 3×3×3, through Γ, with our own optimiser. PBEsol first relaxed 6 starts with no symmetry in a cell of 64 atoms: the dopant on its site, with its neighbours moved out or in, with a bond broken in either of two ways, and shaken. r²SCAN then relaxed the lowest few there, each with the symmetry that it nearly had, and the best once more with no symmetry and a bond stretched. The lowest, and up to three others that might be lower at this concentration, were then relaxed in this cell. A form with less symmetry is taken only if it's lower by about 0.03 eV. In r²SCAN, a dopant whose valence differs from the replaced atom's began with a moment, and unless one is given lost it, or was lower without it. A hybrid's own relaxation, which wasn't run, might trap a carrier that this leaves free.", "site": "Ga site, beside 4 As", "point_group": "-43m", "keeps_the_site's_symmetry": true, "dopant's_move_ang": 0.0, "bonds_ang": ["As 2.562", "As 2.562", "As 2.562", "As 2.562"], "the_replaced_atom's_bonds_ang": ["As 2.454", "As 2.454", "As 2.454", "As 2.454"], "atoms_near_the_dopant_ang": ["Cd 0.000 0.000 0.000", "As 1.479 -1.479 -1.479", "As -1.479 -1.479 1.479", "As 1.479 1.479 1.479", "As -1.479 1.479 -1.479", "Ga 2.840 2.840 0.014", "Ga -2.840 -2.840 0.015", "Ga 2.840 0.014 2.840", "Ga -0.014 -2.840 2.840", "Ga -2.840 0.015 -2.840", "Ga -0.014 2.840 -2.840", "Ga 0.014 2.840 2.840", "Ga -2.840 -0.014 2.840", "Ga -2.840 2.840 -0.014", "Ga 0.014 -2.840 -2.840", "Ga 2.840 -0.014 -2.840", "Ga 2.840 -2.840 -0.014"]}, "lattice_strain": {"method": "r²SCAN in VASP 6.6.1 (our patched build): the doped cell's stress, less the undoped cell's and corrected for the plane waves' cutoff and the forces left on its atoms, over the host's stiffness. This is the strain that would free the cell, to first order, averaged over the dopant's orientations. It includes the free carriers' own effect. The bands below are at the undoped lattice, and the gap's further change is the undoped host's under this strain, in r²SCAN.", "known_error": "Against measured lattices, for 17 dopants in Si, Ge, diamond, GaAs, GaSb and two oxides, the median error in the strain over the dopants' density was 0.25 Å³, or 9%, with every sign right, which passed our check. In those oxides, Nb's in SrTiO₃ was 1% too large, and Sn's in In₂O₃ 37% too small. It has no layered host.", "mean_linear_strain_percent": 0.253, "linear_strain_over_the_dopants'_density_ang3": 3.11, "gap's_further_change_eV": -0.061}, "bands": {"method": "Each method is a self-consistent run in VASP 6.6.1 (our patched build) on the structure above, with a Gaussian smearing of 0.08 eV and no spin–orbit coupling. Our own script unfolds its orbitals by projecting them on the host's Bloch states. A doped cell's band edge is where most of the weight of the host's edge state has gone, so the dopant's own states may lie in the gap beyond it. Where the dopant splits degenerate states, an edge or valley is the mean of those that fold onto one k-point of the cell. Changes are from the same cell with no dopant, and an edge's own shift is against the mean potential at the cores of the host's atoms beyond the dopant's neighbours. A share on an atom is that of the weight within all the atoms' spheres. Carriers count as free where over half of their orbital (or 35%, if that gives a whole number of them) lies on the host's few states nearest the edge, or nearly all on its nearest dozen, and the edge itself holds some. Two filled orbitals that share one such state evenly count as one. The plane waves reach 430 eV, with the PAW files As_GW, Cd_GW and Ga_d_GW. The undoped host's Fermi surface for that many carriers comes from fine k-meshes of its primitive cell, in the same method, at 0 K, and gives the rigid bands' values. The unfolded band's shift and slope at 4 pairs of k-points then give the values with the dopant, and those with the same carriers in a uniform background in its place. Those points lie away from the array's Bragg planes, on HSE06's surface for the nearest of 0.5, 1, 2 or 3 carriers in the cell. An ordered array also slows an orbital just by mixing in the host's states that it folds nearby, as a random alloy wouldn't. So the slope is divided by that which the same mixture of up to 14 of the nearest would have in the rigid bands. The Fermi level and the edges keep the array's repulsion between those states, except among nearly level ones, whose mean is taken. The optical mass is ne²/ε₀ωp², with ωp unscreened, so a measured plasma edge lies lower by about √ε∞. It has no enhancement by phonons. None of these functionals has the carriers' dynamical screening, which narrows a real doped crystal's gap, and only the hybrid has part of their exchange. The absorption edge is the lowest vertical transition that the carriers don't block, whether or not it's allowed, with no excitons or band tails. The band that holds no carriers is taken to shift as its edge does.", "known_error": "The masses missed our check against measured plasma energies: for 10 pairs of host and dopant, HSE06's median error was 32%, and the meta-GGAs' 19 to 34%. In HSE06, Mo in In₂O₃ got no mass, and counts as a miss. P in Ge was within 1%, Sn in In₂O₃ about 10% too light, C in GaAs 45% too heavy, and Nb in SrTiO₃ 65% too light. Two labs' masses for Al in ZnO themselves differ by a factor of 1.8. The rise of the absorption edge, or of the Fermi level over the valence edge, missed our check: for 10 donors in oxides and GaN, HSE06's was always above the measured one, by a median of 0.24 eV, or 82%, and the meta-GGAs' by 0.23 to 0.29 eV. It had the right order in 39 of the 41 pairs of one lab's samples that differ by over 0.05 eV. The gap's narrowing by carriers missed our check: for Si in β-Ga₂O₃ and Zn in GaAs, HSE06 gave only about 12% of that inferred from measurements, and the meta-GGAs about 5%. In our tests on F in ZnO and Al in Si, a cutoff of 620 eV with finer grids moved the meta-GGAs' change of gap, Fermi level and mass by at most 1%. For Al in 54 atoms of Si, a finer k-mesh moved HSE06's by 3%, 1% and under 1%. The array's shape matters. For 147 dopants in two shapes of cell, scaled to one concentration, r²SCAN's change of gap differed by a median of 0.012 eV (28% of it), and for one in ten by over 0.04 eV, or more than its own size. Between two shapes of cell, for 120 donors and acceptors in r²SCAN, the dopant's effect on the Fermi level differed by a median of 0.006 eV (2% of its depth), and for one in ten by over 0.04 eV (9%). Its effect on the mass differed by under 4% of the mass for nine in ten. ", "HSE06, a screened hybrid": {"k_mesh": "2×2×2, through Γ", "spin": "It was run without spin.", "outcome": "Each dopant gives 1 free hole to the host's valence band, or 8.1×10²⁰ cm⁻³.", "undoped_gap_eV": 1.318, "gap_change_eV": -0.126, "conduction_edge": {"shift_eV": 0.054, "weight_kept_percent": 95, "on_the_dopant_percent": 0.3}, "valence_edge": {"shift_eV": 0.18, "weight_kept_percent": 88, "on_the_dopant_percent": 4.3, "split_between": [{"shift_eV": -0.54, "weight_percent": 10}, {"shift_eV": 0.18, "weight_percent": 88}]}, "next_valleys": [{"band": "conduction", "at": "L", "from_the_edge_when_undoped_eV": 0.405, "change_eV": 0.017}], "free_holes": {"with_the_dopant": {"fermi_level_below_the_valence_edge_eV": 0.257, "fermi_level_below_the_conduction_edge_eV": 1.448, "absorption_edge's_rise_eV": 0.333, "optical_mass_in_electron_masses": 0.409, "unscreened_plasma_energy_eV": 1.66}, "undoped_in_a_uniform_background": {"gap_change_eV": -0.024, "fermi_level_below_the_valence_edge_eV": 0.264, "absorption_edge's_rise_eV": 0.442, "optical_mass_in_electron_masses": 0.399, "unscreened_plasma_energy_eV": 1.68}, "undoped_with_rigid_bands": {"fermi_level_below_the_valence_edge_eV": 0.255, "absorption_edge's_rise_eV": 0.458, "optical_mass_in_electron_masses": 0.402, "unscreened_plasma_energy_eV": 1.67, "states_at_the_fermi_level_per_eV_cm3": 5e+21}}, "band_at_the_fermi_surface": {"slope_over_the_undoped_band's": 0.98, "at_each_pair_of_k_points": [0.99, 0.99, 0.98, 0.98], "with_only_the_seven_nearest_put_down_to_the_array": 0.96, "with_the_array's_own_slowing": 0.89, "weight_kept_percent": 84, "on_the_dopant_percent": 4.8, "mostly_in_its_shell": "p", "on_the_replaced_atom_when_undoped_percent": 1.0}}, "r²SCAN, a meta-GGA": {"k_mesh": "6×6×6, through Γ", "spin": "It was started with a moment, and lost it.", "outcome": "Each dopant gives 1 free hole to the host's valence band, or 8.1×10²⁰ cm⁻³.", "gap_change_eV": -0.096, "conduction_edge": {"shift_eV": 0.054, "weight_kept_percent": 95, "on_the_dopant_percent": 0.2}, "valence_edge": {"shift_eV": 0.149, "weight_kept_percent": 88, "on_the_dopant_percent": 4.6, "split_between": [{"shift_eV": -0.519, "weight_percent": 11}, {"shift_eV": 0.149, "weight_percent": 88}]}, "next_valleys": [{"band": "conduction", "at": "L", "from_the_edge_when_undoped_eV": 0.41, "change_eV": 0.015}], "free_holes": {"with_the_dopant": {"fermi_level_below_the_valence_edge_eV": 0.243, "fermi_level_below_the_conduction_edge_eV": 1.073, "absorption_edge's_rise_eV": 0.352, "optical_mass_in_electron_masses": 0.421, "unscreened_plasma_energy_eV": 1.63}, "undoped_in_a_uniform_background": {"gap_change_eV": 0.007, "fermi_level_below_the_valence_edge_eV": 0.251, "absorption_edge's_rise_eV": 0.463, "optical_mass_in_electron_masses": 0.409, "unscreened_plasma_energy_eV": 1.66}, "undoped_with_rigid_bands": {"fermi_level_below_the_valence_edge_eV": 0.251, "absorption_edge's_rise_eV": 0.456, "optical_mass_in_electron_masses": 0.407, "unscreened_plasma_energy_eV": 1.66, "states_at_the_fermi_level_per_eV_cm3": 5.1e+21}, "rigid_bands'_change_with_spin_orbit_coupling": {"fermi_level's_depth_eV": 0.097, "optical_mass_percent": 24}}, "band_at_the_fermi_surface": {"slope_over_the_undoped_band's": 0.97, "at_each_pair_of_k_points": [0.96, 0.97, 0.97, 0.97], "with_only_the_seven_nearest_put_down_to_the_array": 0.94, "with_the_array's_own_slowing": 0.87, "weight_kept_percent": 84, "on_the_dopant_percent": 5.2, "mostly_in_its_shell": "p", "on_the_replaced_atom_when_undoped_percent": 1.0}}, "TASK, a meta-GGA made for band gaps": {"k_mesh": "6×6×6, through Γ", "spin": "It was started with a moment, and lost it.", "outcome": "Each dopant gives 1 free hole to the host's valence band, or 8.1×10²⁰ cm⁻³.", "gap_change_eV": -0.112, "conduction_edge": {"shift_eV": 0.051, "weight_kept_percent": 94, "on_the_dopant_percent": 0.2}, "valence_edge": {"shift_eV": 0.163, "weight_kept_percent": 88, "on_the_dopant_percent": 4.7, "split_between": [{"shift_eV": -0.547, "weight_percent": 11}, {"shift_eV": 0.163, "weight_percent": 88}]}, "next_valleys": [{"band": "conduction", "at": "L", "from_the_edge_when_undoped_eV": 0.337, "change_eV": 0.018}], "free_holes": {"with_the_dopant": {"fermi_level_below_the_valence_edge_eV": 0.251, "fermi_level_below_the_conduction_edge_eV": 1.682, "absorption_edge's_rise_eV": 0.332, "optical_mass_in_electron_masses": 0.416, "unscreened_plasma_energy_eV": 1.64}, "undoped_in_a_uniform_background": {"gap_change_eV": 0.009, "fermi_level_below_the_valence_edge_eV": 0.263, "absorption_edge's_rise_eV": 0.465, "optical_mass_in_electron_masses": 0.401, "unscreened_plasma_energy_eV": 1.67}, "undoped_with_rigid_bands": {"fermi_level_below_the_valence_edge_eV": 0.263, "absorption_edge's_rise_eV": 0.456, "optical_mass_in_electron_masses": 0.399, "unscreened_plasma_energy_eV": 1.68, "states_at_the_fermi_level_per_eV_cm3": 4.9e+21}}, "band_at_the_fermi_surface": {"slope_over_the_undoped_band's": 0.96, "at_each_pair_of_k_points": [0.95, 0.96, 0.96, 0.96], "with_only_the_seven_nearest_put_down_to_the_array": 0.94, "with_the_array's_own_slowing": 0.86, "weight_kept_percent": 83, "on_the_dopant_percent": 5.4, "mostly_in_its_shell": "p", "on_the_replaced_atom_when_undoped_percent": 1.0}}, "LAK, a meta-GGA made for gaps and bonding": {"k_mesh": "6×6×6, through Γ", "spin": "It was started with a moment, and lost it.", "outcome": "Each dopant gives 1 free hole to the host's valence band, or 8.1×10²⁰ cm⁻³.", "gap_change_eV": -0.118, "conduction_edge": {"shift_eV": 0.045, "weight_kept_percent": 94, "on_the_dopant_percent": 0.2}, "valence_edge": {"shift_eV": 0.164, "weight_kept_percent": 87, "on_the_dopant_percent": 5.1, "split_between": [{"shift_eV": -0.498, "weight_percent": 12}, {"shift_eV": 0.164, "weight_percent": 86}]}, "next_valleys": [{"band": "conduction", "at": "L", "from_the_edge_when_undoped_eV": 0.272, "change_eV": 0.022}], "free_holes": {"with_the_dopant": {"fermi_level_below_the_valence_edge_eV": 0.236, "fermi_level_below_the_conduction_edge_eV": 1.53, "absorption_edge's_rise_eV": 0.308, "optical_mass_in_electron_masses": 0.443, "unscreened_plasma_energy_eV": 1.59}, "undoped_in_a_uniform_background": {"gap_change_eV": 0.0, "fermi_level_below_the_valence_edge_eV": 0.246, "absorption_edge's_rise_eV": 0.436, "optical_mass_in_electron_masses": 0.427, "unscreened_plasma_energy_eV": 1.62}, "undoped_with_rigid_bands": {"fermi_level_below_the_valence_edge_eV": 0.247, "absorption_edge's_rise_eV": 0.437, "optical_mass_in_electron_masses": 0.425, "unscreened_plasma_energy_eV": 1.62, "states_at_the_fermi_level_per_eV_cm3": 5.2e+21}}, "band_at_the_fermi_surface": {"slope_over_the_undoped_band's": 0.96, "at_each_pair_of_k_points": [0.95, 0.96, 0.96, 0.96], "with_only_the_seven_nearest_put_down_to_the_array": 0.93, "with_the_array's_own_slowing": 0.85, "weight_kept_percent": 81, "on_the_dopant_percent": 5.8, "mostly_in_its_shell": "p", "on_the_replaced_atom_when_undoped_percent": 1.1}}, "agreement": "The methods agree on the number of free carriers. At the undoped lattice the gap narrows in HSE06, r²SCAN, TASK and LAK. Against the rigid bands', the optical mass changes by no more than 8% in HSE06, r²SCAN, TASK and LAK."}, "run_times": ["PBEsol relaxation of a doped cell in VASP, 6 runs (64 atoms): 211 to 380 s each on 8 vCPUs (AMD EPYC, Intel Xeon).", "r²SCAN relaxation of a doped cell in VASP, 4 runs (54 to 64 atoms): 846 to 5,886 s each on 32 vCPUs (AMD EPYC).", "r²SCAN relaxation of a doped cell in VASP (54 atoms): 1,130 s on 16 vCPUs (AMD EPYC).", "r²SCAN bands of the doped cell in VASP, 2 runs (54 atoms): 848 to 2,627 s each on 32 vCPUs (AMD EPYC).", "r²SCAN stress of the doped cell in VASP (54 atoms): 2,515 s on 32 vCPUs (AMD EPYC).", "r²SCAN stress of the undoped cell in VASP (54 atoms): 2,200 s on 32 vCPUs (AMD EPYC).", "r²SCAN bands of the undoped cell in VASP (54 atoms): 1,395 s on 32 vCPUs (AMD EPYC).", "r²SCAN bands of the undoped cell with carriers in a uniform background in VASP (54 atoms): 1,254 s on 32 vCPUs (AMD EPYC).", "TASK bands of the doped cell in VASP (54 atoms): 1,628 s on 32 vCPUs (Intel Xeon).", "TASK bands of the undoped cell in VASP (54 atoms): 1,028 s on 32 vCPUs (AMD EPYC).", "TASK bands of the undoped cell with carriers in a uniform background in VASP (54 atoms): 2,276 s on 32 vCPUs (AMD EPYC).", "LAK bands of the doped cell in VASP (54 atoms): 4,226 s on 32 vCPUs (AMD EPYC).", "LAK bands of the undoped cell in VASP (54 atoms): 1,408 s on 32 vCPUs (AMD EPYC).", "LAK bands of the undoped cell with carriers in a uniform background in VASP (54 atoms): 1,067 s on 32 vCPUs (AMD EPYC).", "HSE06 bands of the doped cell in VASP (54 atoms): 6,024 s on 32 vCPUs (AMD EPYC).", "HSE06 bands of the undoped cell in VASP (54 atoms): 5,748 s on 32 vCPUs (AMD EPYC).", "HSE06 bands of the undoped cell with carriers in a uniform background in VASP (54 atoms): 4,591 s on 32 vCPUs (Intel Xeon)."]}